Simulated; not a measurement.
{"formula": "ScTi2Pd2In3", "space_group": "Amm2", "property": "Bader charges", "method": {"name": "r²SCAN, with Bader's analysis of the density", "program": "our DFT code", "known_error": "In our tests on over 100 crystals, our DFT code's and VASP's mean charges of an element differed by 0.01 e in the median, and by about 0.3 e at most, in perchlorates, where our DFT code's match a calculation with all the electrons."}, "notes": ["A Bader charge is not an oxidation state: in a salt it's usually smaller, and in an alloy it also counts how the atoms share the space.", "Our own script averages the atoms' charges, and gives any maximum of the density on a bond between two like atoms of a non-metal or metalloid to those atoms.", "Electrons between the atoms, as in an electride, count as an atom's unless the density has a maximum there.", "The remaining notes are on the crystal's structure and ground state.", "r²SCAN can give a metal moments that are too large, or that the real one lacks, and can choose the wrong order."], "values": {"mean_charges_e": {"Sc": 1.52, "Ti": 1.29, "Pd": -1.43, "In": -0.42}, "mean_basin_volumes_Å3": {"Sc": 11.1, "Ti": 11.8, "Pd": 22.3, "In": 23.7}}, "structure": {"cell": {"a": 3.151, "b": 12.81, "c": 7.453}, "sites": [["Sc", "2a", 0, 0, 0], ["Ti", "4d", 0, 0.2037, 0.3789], ["Pd", "4e", 0.5, 0.1679, 0.0843], ["In", "2b", 0.5, 0, 0.3536], ["In", "4e", 0.5, 0.1218, 0.7022]], "relaxed_in": "r²SCAN", "starting_structure": "a calculated one from the Open Quantum Materials Database"}, "ground_state": {"method": "r²SCAN", "program": "our DFT code", "energy_above_hull_meV_per_atom": 33, "magnetic_order": "antiferromagnetic"}, "run_times": {"this_property": ["Our DFT code, r²SCAN single point with Bader charges (8 atoms, 576 k-points, spin-polarised): 77 s on 16 vCPUs (AMD EPYC)."]}}